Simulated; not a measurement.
{"formula": "TlAgTe2", "space_group": "I-4m2", "property": "relaxed structure and ground state", "method": {"name": "PBE0", "program": "dft", "in_general": "The crystal is relaxed with density functional theory in a plane-wave PAW code, using PBE0, a hybrid functional with a quarter of exact exchange, with spin. DFT starts from a learned potential's guess (PET-MAD or PET-OMat) where that lies near the starting structure, and from the starting structure too where the guess goes far. A few collinear magnetic orders are tried wherever a moment survives, and the relaxation keeps the starting symmetry unless such an order lowers it. All this is at 0 K, for perfectly ordered crystals, without zero-point energy, spin–orbit coupling, a Hubbard U or long-range dispersion forces. Here r²SCAN relaxes each crystal first and searches its magnetic orders. PBE0 then relaxes it again on a coarser k-mesh, and its energy is corrected to the usual mesh by the change that r²SCAN shows between the two. In HSE06, where we tested it, that leaves an error of about 2 meV per atom in an insulator, and up to 20 in a metal. Where both functionals give a crystal no moments and a gap of over 0.15 eV, and r²SCAN shows that the coarser mesh displaces its structure, that is corrected in the same way."}, "notes": ["PBE0 began from r²SCAN's result, and ran on a coarser k-mesh. Its energy is corrected to the usual mesh by the change that r²SCAN shows between the two, which in a metal leaves it uncertain by 5 to 20 meV per atom."], "caution": "Some of these results are doubtful; see the notes after them.", "values": {"volume_Å3_per_atom": 29.41, "density_g_per_cm3": 8.01, "formation_energy_eV_per_atom": -0.027, "band_gap_eV": 0.0, "magnetic_order": "none"}, "structure": {"cell": {"a": 3.521, "c": 18.98}, "sites": [["Tl", "2a", 0, 0, 0], ["Ag", "2c", 0, 0.5, 0.25], ["Te", "4e", 0, 0, 0.3656]], "relaxed_in": "PBE0", "starting_structure": "a calculated one from the Materials Project", "before_relaxation": {"space_group": "I-4m2", "cell": {"a": 3.569, "c": 19.01}, "sites": [["Tl", "2a", 0, 0, 0], ["Ag", "2c", 0, 0.5, 0.25], ["Te", "4e", 0, 0, 0.3653]]}}, "notes_on_the_results": {"notes": ["Relaxed TlAgTe₂: space group I-4m2, 4 atoms in the primitive cell, 29.41 Å³ per atom, 8.01 g/cm³", "Neighbours: Tl has 4 Tl at 3.52 Å and 8 Te at 3.56 Å. Ag has 4 Te at 2.81 Å and 4 Ag at 3.52 Å. Te has 2 Ag at 2.81 Å (77° apart) and 4 Tl at 3.56 Å.", "Formation energy: −0.027 eV per atom, from hcp Tl (space group P6_3/mmc), fcc Ag (space group Fm-3m) and trigonal Te (space group P3_121).", "Magnetism: no moments. No lower state with moments came from a search in r²SCAN, or from a start with high spins in PBE0.", "r²SCAN had relaxed the crystal to 29.95 Å³ per atom.", "Band gap (PBE0): none, so it is a metal."], "on_the_method": {"caveats": ["This structure dates from 1964 and is doubtful: its published cell changes greatly when it is relaxed."]}}, "run_times": {"this_calculation": ["The learned potential PET-MAD, first guess at the structure, which DFT may not use (4 atoms): 10 s on 4 vCPUs (AMD EPYC).", "r²SCAN single point, 6 runs (4 atoms): from 3 s (243 k-points) to 22 s (256 k-points, spin-polarised, light settings) on 4 vCPUs, summing to 74 s.", "r²SCAN relaxation (4 atoms, 324 k-points, 9 steps): 1.8 min on 4 vCPUs (Intel Xeon).", "r²SCAN relaxation (4 atoms, 2,048 k-points, 5 steps): 37 s on 16 vCPUs (AMD EPYC).", "PBE0 single point, 4 runs (4 atoms, 243 k-points): from 65 s to 2.9 min (spin-polarised) on 16 vCPUs, summing to 7.1 min.", "PBEsol+U single point (4 atoms, 25 k-points, spin-polarised): 5 s on 4 vCPUs (Intel Xeon).", "PBE0 relaxation (4 atoms, 243 k-points, 5 steps): 4.7 min on 16 vCPUs (Intel Xeon).", "Together these used 3.5 vCPU-hours."]}}